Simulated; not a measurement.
{"formula": "KNaZnH4", "space_group": "P2_1/m", "property": "effective masses", "method": {"name": "r²SCAN without spin–orbit coupling or phonons, as the bare bands' conductivity masses, averaged over each edge's carriers at 300 K", "program": "The DFT code and BoltzTraP2 26.3.1", "known_error": "In our tests against HSE06 with spin–orbit coupling, r²SCAN's mean masses were 8% off for the electrons of 12 semiconductors and 13% off for the holes of nine, which were mostly too light."}, "notes": ["A carrier's mass is the harmonic mean over directions.", "The distance to the next band is the least at one k-point, among the states within 0.1 eV of the edge.", "Coordinates of k are in the reciprocal axes of the conventional cell.", "The remaining notes are on the crystal's structure and ground state.", "The gap in r²SCAN is typically 20 to 30% too narrow, by our tests."], "values": {"electron_mass_mₑ": 0.69, "electron_masses_by_direction_mₑ": {"at 11° from c": 0.55, "along b": 0.62, "at 11° from the normal to the bc plane": 1.1}, "electron_density_of_states_mass_mₑ": 1.8, "effective_density_of_conduction_states_at_300_K_per_cm3": 6e+19, "conduction_bottom_at": "near k = (0.38, 0.35, −0.07)", "distance_to_the_next_conduction_band_eV": 0.2, "hole_mass_mₑ": 2.3, "hole_masses_by_direction_mₑ": {"along b": 1.3, "at 5° from a": 2.0, "at 5° from the normal to the ab plane": 29}, "hole_density_of_states_mass_mₑ": 7.3, "effective_density_of_valence_states_at_300_K_per_cm3": 5e+20, "valence_top_at": "near k = (0, 0.3, 0.5)", "distance_to_the_next_valence_band_eV": 0.0}, "structure": {"cell": {"a": 5.043, "b": 5.531, "c": 7.42, "beta": 104.04}, "sites": [["K", "2e", 0.2228, 0.25, 0.1114], ["Na", "2e", 0.8029, 0.25, 0.5032], ["Zn", "2e", 0.3687, 0.25, 0.7067], ["H", "2e", 0.3132, 0.25, 0.4789], ["H", "2e", 0.6934, 0.25, 0.8027], ["H", "4f", 0.2189, 0.009, 0.7624]], "relaxed_in": "r²SCAN", "starting_structure": "a calculated one from the Alexandria database"}, "ground_state": {"method": "r²SCAN", "program": "dft", "energy_above_hull_meV_per_atom": 1, "magnetic_order": "none"}, "run_times": {"this_property": ["r²SCAN single point with band energies, 5 runs (14 atoms, 54 k-points): from 6 s (bands at 289 k-points) to 12 s (bands at 320 k-points) on 16 vCPUs, summing to 45 s.", "r²SCAN single point with band energies, 2 runs (14 atoms, 54 k-points): 7 s (bands at 2 k-points) and 9 s (bands at 22 k-points) on 4 vCPUs (Intel Xeon).", "BoltzTraP2, band interpolation and Boltzmann transport (14 atoms, 6 bands, 592 irreducible k-points): 36 s on 4 vCPUs (AMD EPYC).", "Together these used 15 vCPU-minutes."]}}